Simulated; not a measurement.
{"subject": "A step of wet etching: the Si–O bond of Si(OH)₂F–OSiH₃, attacked in water by F⁻, with 1 further water molecule", "context": "The cluster is a free molecule that stands for one site of SiO₂, with no lattice to hold it. The etchant is met in ammonium fluoride and buffered HF. Clusters and etchants are crossed systematically, so this needn't be a workable etch, and one step's rate isn't a film's etch rate.", "cluster_smiles": "O[Si:1](O)(F)[O:2][SiH3]", "etchant_smiles": "[F-:3]", "numbered_atoms": "1 is the centre, 2 leaves it, and 3 or an atom like it attacks. Protons on N, O, S and halogens are free to move, so the names are of the starting forms.", "total_charge": -1, "method": {"search": "A learned potential (OrbMol-v2), with a correction for the solvent that we fitted to DFT, searched at random for the complexes, intermediates and saddles, with protons passing directly or by way of the other molecules. It kept only paths on which the named etchant breaks the named bond, though a water may bind the centre too, and which leave the cluster's other bonds whole. So an attack by another of the molecules, on another bond or on a capping group may be faster. Most of that search ran on a quicker network that we taught to copy the potential, which then refined the lowest. All structures are closed shells, so no path by way of radicals, or of the solid's own electrons and holes, was searched.", "structures_and_vibrations": "B3LYP-D4 in PySCF, in a C-PCM continuum of water with SMD's radii (but at least 2 Å for metals), then converged the lowest candidates, followed each saddle downhill to both its ends by relaxations in short steps, and gave the vibrations, by differences of its forces. Its basis is def2-SVP on H to F, and def2-TZVP on heavier atoms without the main groups' f functions, with diffuse functions on N, chalcogens and halogens. Every structure, vibration and energy here is from DFT or beyond. ", "energies": "Final energies are single points by PySCF, in the def2-TZVPD basis with density fitting, in SMD's continuum of water at 25 °C, with SMD18's radii for Br and I and at least 2 Å for each metal. Elements past Kr have def2's scalar-relativistic core potentials, and there is no other relativity, no spin–orbit coupling and no counterpoise correction. The second continuum is C-PCM, with 1.2 times the van der Waals radii (1.32 Å for H, and at least 2.4 Å for metals) and no surface tensions. The values in a vacuum are on the same structures. There most ions with two or more negative charges don't bind their last electrons, which only the basis holds in. CCSD(T) is a composite estimate of its basis limit in a vacuum, with ωB97M-V's solvation energy added: Hartree–Fock in quadruple zeta, MP2's correlation extrapolated from triple and quadruple zeta (both by PySCF), and Psi4's DLPNO-CCSD(T) less its local MP2 in triple zeta, with its normal cut-offs, but for a tight one on pairs and looser ones on triples. The bases are jun-cc-pV(n+d)Z for H, B to F and Al to Cl, cc-pwCVnZ for the d block, and aug-cc-pwCVnZ less its highest diffuse shell for the heavier p block, with core potentials from Cu on. The d block's outer cores and the heavier p block's d shells are correlated, and other cores are frozen. On 14 small reactions of ours, the local approximation was 0.014 eV (0.6% of their mean size) from canonical CCSD(T) on average, and at most 0.04 eV (3%), and bound every complex a little too weakly.", "charges_and_bond_orders": "Charges, Wiberg's bond orders (both in intrinsic atomic orbitals) and frontier levels are ωB97M-V's in SMD. Atoms are numbered by their lines in that point's own structure, and angles are in degrees.", "free_energies": "A free energy adds to each method's energy the zero-point and thermal terms of a rigid rotor and harmonic oscillator, with Grimme's free-rotor entropy for soft modes, at 1 mol/L. Each state is the lowest arrangement that was found for it, with no symmetry number or entropy of conformers, so values are for one bond. Changes of conformer and of hydrogen bonds, the moves of protons away from an intermediate's centre or within the reactants' and products' complexes, and a metal's uptake of water are all taken to be fast.", "barriers_and_rates": "The barrier is the largest rise in free energy along the path, from the separate reactants, their complex, or any intermediate that is reached before that rise's top. B3LYP-D4, with estimated thermal terms, judges which minima off the path are so reached. But where such a minimum seemed deep enough to raise the barrier, and its way in lay within about 30 kJ/mol of that top, ωB97M-V at 25 °C settles it for all methods. Every method's barrier is along the path that is lowest by ωB97M-V, which needn't be its own lowest. Rates are Eyring's, with no tunnelling or recrossing. The continuum is that of pure water at 25 °C at every temperature, which is a rough stand-in for a hot or concentrated bath, and its own entropy is counted in the energy. Bringing molecules together costs a gas's entropy here, so a barrier from the separate reactants probably grows too fast with temperature, by roughly 15 kJ/mol in 100 K, and these rates give no reliable activation energy."}, "known_errors": "These calculations missed their check against measurements, in every method. On 31 measured rates of molecules in water, ωB97M-V's barriers are 13 kJ/mol (17%) off on average, which is over a hundredfold in rate. It orders 49 of 53 clearly different pairs of molecules' rates rightly, but its differences are about as far off as the measured ones are large. Against 19 etch rates of Si, Ge and their compounds, each taken as one site's barrier, it's 27 kJ/mol (30%) off, and orders only 16 of 21 clear pairs rightly, so it doesn't predict selectivities. Its 22 activation energies are 30 kJ/mol (51%) too low on average. No molecule tested an oxidation, fluoride's attack on Si, or any bond of Si or Ge but Si–O, and nothing tested HfO₂, ZrO₂, a low-k film or any III–V compound but AlN. For Si–O bonds, ωB97M-V's barriers are 13 kJ/mol (19%) too high on average for four methylsiloxanes with H₃O⁺ and OH⁻, but 30 (30%) too low against six etch rates of silica. The continuum alone hydrates a small ion too weakly, so with few waters the separate reactants lie too high, by tens of kJ/mol where there are none, and the levels above them are too low. The barrier can still be much higher, with so little water to carry a proton or hydrate the group that leaves. In our own tests, three new searches in place of the one, with an earlier and less thorough way of following them up, moved 102 barriers by 4 kJ/mol (6%) on average, 13 of them by over 10, and by at most 26. Converging and vibrating the structures again in a triple-zeta basis on every atom moved 21 smaller cases' barriers by 1.2 kJ/mol (1.4%) on average, and by at most 4. The forces leave out the grid's response. Adding it, on a finer grid, moved 34 structures' free energies by 0.3 kJ/mol on average (0.4% of a typical barrier), and by at most 3.", "separate_reactants": {"about": "The zero of every level is the cluster alone at 1 mol/L, and the etchant together with its waters at 1 mol/L, each in the continuum.", "cluster": {"centre": "Si2", "centre's_charge": 2.03, "centre's_neighbours": [{"atoms": "Si2–O5", "group": "O(Si), which leaves", "length_ang": 1.601, "bond_order": 0.75, "charge": -1.02, "hydrogen_bonds_accepted": 0}, {"atoms": "Si2–O1", "group": "OH", "length_ang": 1.622, "bond_order": 0.77, "charge": -0.91, "hydrogen_bonds_accepted": 0, "angle_from_the_leaving_atom": 113}, {"atoms": "Si2–O3", "group": "OH", "length_ang": 1.62, "bond_order": 0.77, "charge": -0.91, "hydrogen_bonds_accepted": 0, "angle_from_the_leaving_atom": 109}, {"atoms": "Si2–F4", "group": "F", "length_ang": 1.611, "bond_order": 0.62, "charge": -0.59, "hydrogen_bonds_accepted": 0, "angle_from_the_leaving_atom": 107}], "highest_filled_eV": -11.373, "lowest_empty_eV": 0.613, "imaginary_modes_counted_as_real_per_cm": ["38i"]}, "etchant_with_its_waters": {"molecules": "F⁻ + H₂O", "highest_filled_eV": -10.599}}, "mechanism": "associative: the centre takes a new group, and the bond breaks afterwards", "lowest_path_found": [{"point": "the reactants' complex", "molecules": "Si₂H₅O₃F + F⁻ + H₂O", "free_energy_at_25_C_kJ_per_mol": {"ωB97M-V": -24.2, "PBE0-D3(BJ)": -29.7, "r²SCAN-D4": -34.9, "LC-ωPBE-D3(BJ)": -21.2, "CCSD(T)": -23.5, "ωB97M-V in C-PCM": -28.8}, "energy_without_thermal_terms_by_ωB97M-V_kJ_per_mol": -70.7, "centre": "Si2", "centre's_charge": 1.99, "centre's_neighbours": [{"atoms": "Si2–O5", "group": "O(Si), which leaves", "length_ang": 1.618, "bond_order": 0.72, "charge": -1.03, "hydrogen_bonds_accepted": 0}, {"atoms": "Si2–O1", "group": "OH", "length_ang": 1.621, "bond_order": 0.79, "charge": -0.95, "hydrogen_bonds_accepted": 0, "angle_from_the_leaving_atom": 109}, {"atoms": "Si2–O3", "group": "OH", "length_ang": 1.606, "bond_order": 0.83, "charge": -0.98, "hydrogen_bonds_accepted": 0, "angle_from_the_leaving_atom": 111}, {"atoms": "Si2–F4", "group": "F", "length_ang": 1.622, "bond_order": 0.6, "charge": -0.6, "hydrogen_bonds_accepted": 0, "angle_from_the_leaving_atom": 104}], "imaginary_modes_counted_as_real_per_cm": ["12i"]}, {"point": "saddle 1", "what": "Between the two ends of its descents, Si2–F7 forms.", "unstable_mode_per_cm": "156i", "that_mode_mostly_changes": ["Si2–F7"], "free_energy_at_25_C_kJ_per_mol": {"ωB97M-V": -10.2, "PBE0-D3(BJ)": -4.5, "r²SCAN-D4": -15.7, "LC-ωPBE-D3(BJ)": -0.7, "CCSD(T)": -5.9, "ωB97M-V in C-PCM": -11.5}, "energy_without_thermal_terms_by_ωB97M-V_kJ_per_mol": -68.5, "centre": "Si2", "centre's_charge": 1.97, "centre's_neighbours": [{"atoms": "Si2–O5", "group": "O(Si), which leaves", "length_ang": 1.631, "bond_order": 0.71, "charge": -1.02, "hydrogen_bonds_accepted": 0}, {"atoms": "Si2–O1", "group": "OH", "length_ang": 1.63, "bond_order": 0.77, "charge": -0.93, "hydrogen_bonds_accepted": 0, "angle_from_the_leaving_atom": 116}, {"atoms": "Si2–O3", "group": "OH", "length_ang": 1.642, "bond_order": 0.74, "charge": -0.93, "hydrogen_bonds_accepted": 0, "angle_from_the_leaving_atom": 117}, {"atoms": "Si2–F4", "group": "F", "length_ang": 1.632, "bond_order": 0.57, "charge": -0.62, "hydrogen_bonds_accepted": 0, "angle_from_the_leaving_atom": 101}, {"atoms": "Si2–F7", "group": "F", "length_ang": 2.373, "bond_order": 0.15, "charge": -0.71, "hydrogen_bonds_accepted": 1, "angle_from_the_leaving_atom": 80}]}, {"point": "intermediate 1", "what": "an adduct", "molecules": "Si₂H₅O₃F₂⁻ + H₂O", "free_energy_at_25_C_kJ_per_mol": {"ωB97M-V": -41.8, "PBE0-D3(BJ)": -33.7, "r²SCAN-D4": -43.8, "LC-ωPBE-D3(BJ)": -33.3, "CCSD(T)": -42.6, "ωB97M-V in C-PCM": -39.0}, "energy_without_thermal_terms_by_ωB97M-V_kJ_per_mol": -97.3, "centre": "Si2", "centre's_charge": 1.95, "centre's_neighbours": [{"atoms": "Si2–O5", "group": "O(Si), which leaves", "length_ang": 1.684, "bond_order": 0.63, "charge": -1.01, "hydrogen_bonds_accepted": 1}, {"atoms": "Si2–O1", "group": "OH", "length_ang": 1.675, "bond_order": 0.7, "charge": -0.93, "hydrogen_bonds_accepted": 0, "angle_from_the_leaving_atom": 119}, {"atoms": "Si2–O3", "group": "OH", "length_ang": 1.675, "bond_order": 0.7, "charge": -0.93, "hydrogen_bonds_accepted": 0, "angle_from_the_leaving_atom": 119}, {"atoms": "Si2–F4", "group": "F", "length_ang": 1.754, "bond_order": 0.46, "charge": -0.66, "hydrogen_bonds_accepted": 0, "angle_from_the_leaving_atom": 90}, {"atoms": "Si2–F7", "group": "F", "length_ang": 1.694, "bond_order": 0.49, "charge": -0.66, "hydrogen_bonds_accepted": 0, "angle_from_the_leaving_atom": 91}]}, {"point": "saddle 2", "what": "Between the two ends of its descents, Si2–O5 breaks and H10 moves from O3 to O5.", "unstable_mode_per_cm": "154i", "that_mode_mostly_changes": ["Si2–O5", "O5–H10"], "free_energy_at_25_C_kJ_per_mol": {"ωB97M-V": 22.3, "PBE0-D3(BJ)": 22.4, "r²SCAN-D4": 10.2, "LC-ωPBE-D3(BJ)": 34.3, "CCSD(T)": 21.3, "ωB97M-V in C-PCM": 19.0}, "energy_without_thermal_terms_by_ωB97M-V_kJ_per_mol": -33.1, "centre": "Si2", "centre's_charge": 2.01, "centre's_neighbours": [{"atoms": "Si2–O5", "group": "O(Si), which leaves", "length_ang": 2.51, "bond_order": 0.15, "charge": -1.08, "hydrogen_bonds_accepted": 1}, {"atoms": "Si2–O1", "group": "OH", "length_ang": 1.614, "bond_order": 0.8, "charge": -0.93, "hydrogen_bonds_accepted": 0, "angle_from_the_leaving_atom": 85}, {"atoms": "Si2–O3", "group": "OH", "length_ang": 1.629, "bond_order": 0.77, "charge": -0.93, "hydrogen_bonds_accepted": 0, "angle_from_the_leaving_atom": 73}, {"atoms": "Si2–F4", "group": "F", "length_ang": 1.624, "bond_order": 0.59, "charge": -0.61, "hydrogen_bonds_accepted": 0, "angle_from_the_leaving_atom": 173}, {"atoms": "Si2–F7", "group": "F", "length_ang": 1.612, "bond_order": 0.61, "charge": -0.58, "hydrogen_bonds_accepted": 0, "angle_from_the_leaving_atom": 82}], "other_changing_bonds": [{"atoms": "O5–H10", "length_ang": 1.841, "bond_order": 0.07}]}, {"point": "the products' complex", "molecules": "SiH₃O₃F₂⁻ + SiH₄O", "free_energy_at_25_C_kJ_per_mol": {"ωB97M-V": -31.1, "PBE0-D3(BJ)": -24.4, "r²SCAN-D4": -34.7, "LC-ωPBE-D3(BJ)": -22.1, "CCSD(T)": -30.8, "ωB97M-V in C-PCM": -29.7}, "energy_without_thermal_terms_by_ωB97M-V_kJ_per_mol": -90.3, "centre": "Si2", "centre's_charge": 1.95, "centre's_neighbours": [{"atoms": "Si2–O5", "group": "OH(Si), which leaves", "length_ang": 3.803, "bond_order": 0, "charge": -0.95, "hydrogen_bonds_accepted": 0}, {"atoms": "Si2–O1", "group": "OH", "length_ang": 1.69, "bond_order": 0.65, "charge": -0.88, "hydrogen_bonds_accepted": 1}, {"atoms": "Si2–O3", "group": "OH", "length_ang": 1.677, "bond_order": 0.7, "charge": -0.93, "hydrogen_bonds_accepted": 0}, {"atoms": "Si2–F4", "group": "F", "length_ang": 1.712, "bond_order": 0.48, "charge": -0.65, "hydrogen_bonds_accepted": 0}, {"atoms": "Si2–F7", "group": "F", "length_ang": 1.724, "bond_order": 0.48, "charge": -0.67, "hydrogen_bonds_accepted": 0}, {"atoms": "Si2–O8", "group": "OH", "length_ang": 1.677, "bond_order": 0.7, "charge": -0.93, "hydrogen_bonds_accepted": 0}]}], "barrier": {"at_25_C_kJ_per_mol": {"ωB97M-V": 64.1, "PBE0-D3(BJ)": 56.2, "r²SCAN-D4": 54.0, "LC-ωPBE-D3(BJ)": 67.5, "CCSD(T)": 63.9, "ωB97M-V in C-PCM": 58.0}, "range_over_the_methods_kJ_per_mol": 13.5, "that_range_as_percent_of_ωB97M-V's_barrier": 21, "by_ωB97M-V_it_runs": "from intermediate 1 to saddle 2", "its_parts_by_ωB97M-V_kJ_per_mol": {"energy_in_a_vacuum": 27.0, "the_continuum": 37.2, "zero_point_energy": -2.8, "thermal_enthalpy": -3.4, "minus_T_times_entropy": 6.1}, "the_same_rise_by_the_structures'_B3LYP-D4_kJ_per_mol": 57.5}, "rates": [{"celsius": 25, "barrier_by_ωB97M-V_kJ_per_mol": 64.1, "log10_of_the_rate_per_second_with_1_mol_per_L_of_etchant": {"ωB97M-V": 1.6, "PBE0-D3(BJ)": 3.0, "r²SCAN-D4": 3.3, "LC-ωPBE-D3(BJ)": 1.0, "CCSD(T)": 1.6, "ωB97M-V in C-PCM": 2.6}, "log10_of_the_dilute_rate_constant_from_the_separate_reactants_by_ωB97M-V_L_per_mol_s": 8.9}, {"celsius": 80, "barrier_by_ωB97M-V_kJ_per_mol": 65.1, "log10_of_the_rate_per_second_with_1_mol_per_L_of_etchant": {"ωB97M-V": 3.2, "PBE0-D3(BJ)": 4.4, "r²SCAN-D4": 4.7, "LC-ωPBE-D3(BJ)": 2.7, "CCSD(T)": 3.3, "ωB97M-V in C-PCM": 4.1}}], "net_reaction": {"about": "That bond's reaction with the neutral reagent, between separate molecules in the continuum with no explicit water, each at 1 mol/L but for water, which is pure. Against eight measured equilibria, ωB97M-V's net reactions are 28 kJ/mol (109%) too favourable for the four in which HF replaces a borate's OH, and 6 (47%) off on average for the rest. Against the NBS tables (Wagman et al., J. Phys. Chem. Ref. Data 11, Suppl. 2, 1982), ωB97M-V in SMD hydrates a lone HF 14 kJ/mol (43%) too weakly, and a water 4 kJ/mol (16%) too strongly, which by itself makes the side with HF too high.", "smiles": "F + O[Si](O)(F)O[SiH3] >> O[SiH3] + O[Si](O)(F)F", "free_energy_at_25_C_kJ_per_mol": {"ωB97M-V": -25.3, "PBE0-D3(BJ)": -23.9, "r²SCAN-D4": -28.9, "LC-ωPBE-D3(BJ)": -22.0, "CCSD(T)": -24.2, "ωB97M-V in C-PCM": -21.9}, "energy_without_thermal_terms_by_ωB97M-V_kJ_per_mol": -19.7}, "starts_in_the_search": 12059, "series": ["Si–OSiH₃, with OH or F on the centre, in which what changes is the number of F groups on the centre", "Si(OH)₂F–OSiH₃ with each etchant"], "structures_ang": {"the separate cluster": ["O -0.941 -0.602 2.108", "Si -0.196 0.343 1.020", "O 1.367 0.497 1.417", "F -0.907 1.789 1.046", "O -0.298 -0.211 -0.478", "Si 0.208 -0.415 -2.037", "H -1.900 -0.738 2.070", "H 1.624 0.772 2.311", "H -0.472 0.583 -2.893", "H -0.159 -1.785 -2.459", "H 1.676 -0.231 -2.105"], "the reactants' complex": ["O -0.013 0.948 -1.112", "Si 0.622 0.437 0.290", "O -0.433 -0.196 1.323", "F 1.348 1.706 0.990", "O 1.836 -0.589 -0.013", "Si 2.316 -2.149 -0.237", "F -2.767 0.532 1.282", "O -2.547 1.734 -0.955", "H -0.954 1.294 -1.110", "H -1.432 0.105 1.328", "H 1.654 -3.028 0.756", "H 3.784 -2.202 -0.062", "H 1.956 -2.589 -1.606", "H -2.727 1.310 -0.059", "H -2.643 2.688 -0.816"], "saddle 1": ["O -0.477 1.305 -1.446", "Si 0.560 1.400 -0.192", "O 0.110 2.225 1.154", "F 1.607 2.493 -0.803", "O 1.549 0.120 0.016", "Si 1.427 -1.427 0.590", "F -0.929 -0.089 0.903", "O -2.426 -0.607 -1.056", "H -1.203 0.637 -1.415", "H -0.520 1.679 1.658", "H 0.444 -2.238 -0.163", "H 1.171 -1.478 2.046", "H 2.771 -2.017 0.351", "H -2.174 -1.457 -1.447", "H -1.908 -0.544 -0.196"], "intermediate 1": ["O 0.239 0.593 -2.390", "Si 0.629 -0.240 -0.990", "O 1.828 -1.409 -0.949", "F -0.565 -1.465 -1.377", "O -0.209 0.114 0.427", "Si -1.579 -0.541 1.078", "F 1.785 0.944 -0.621", "O 0.768 2.219 1.982", "H -0.458 0.162 -2.905", "H 1.494 -2.298 -1.133", "H -1.816 0.185 2.350", "H -1.412 -1.983 1.380", "H -2.757 -0.349 0.199", "H 1.565 2.578 1.565", "H 0.491 1.490 1.383"], "saddle 2": ["O -1.209 1.580 -0.841", "Si 0.008 0.845 -1.606", "O -0.109 -0.684 -2.154", "F 0.027 1.663 -3.009", "O 0.085 -0.670 0.394", "Si 1.455 -0.943 1.199", "F 1.464 1.257 -1.051", "O -1.972 0.418 1.449", "H -1.562 1.215 0.016", "H -0.092 -1.247 -1.345", "H 1.306 -2.034 2.214", "H 1.946 0.252 1.955", "H 2.577 -1.364 0.304", "H -2.749 -0.150 1.329", "H -1.174 -0.139 1.148"], "the products' complex": ["O 0.898 1.165 -0.242", "Si -0.365 1.268 0.877", "O -1.622 2.348 0.616", "F -1.168 0.037 -0.002", "O 1.415 -1.144 -1.464", "Si 0.280 -2.340 -1.437", "F 0.479 2.506 1.732", "O -0.363 0.273 2.227", "H 1.652 1.740 -0.045", "H 1.210 -0.280 -1.012", "H -0.958 -1.970 -2.168", "H -0.077 -2.755 -0.057", "H 0.906 -3.495 -2.129", "H -2.350 1.964 0.107", "H 0.060 0.681 2.996"]}, "run_times": ["search by a learned potential (OrbMol-v2) plus a model of solvation, 2 runs (11 to 15 atoms): 97 to 673 s each on 16 vCPUs (AMD EPYC).", "convergence of saddles, with the descents to their ends, by B3LYP-D4 in C-PCM water, in PySCF, 2 runs (15 atoms): 190 to 252 s each on 4 vCPUs (AMD EPYC).", "relaxation of the lowest candidates by B3LYP-D4 in C-PCM water, in PySCF, 8 runs (2 to 15 atoms): 12 to 236 s each on 4 vCPUs (AMD EPYC, Intel Xeon).", "vibrations by B3LYP-D4 in C-PCM water, in PySCF, 5 runs (15 atoms): 107 to 219 s each on 16 vCPUs (AMD EPYC, Intel Xeon).", "vibrations by B3LYP-D4 in C-PCM water, in PySCF, 5 runs (2 to 11 atoms): 7 to 245 s each on 4 vCPUs (AMD EPYC).", "search by a learned potential (OrbMol-v2) plus a model of solvation, 4 runs (2 to 7 atoms): 11 to 118 s each on 4 vCPUs (AMD EPYC).", "def2-TZVPD single points in PySCF, in four functionals in SMD water, and in ωB97M-V also in C-PCM and a vacuum, 10 runs (2 to 15 atoms): 11 to 328 s each on 4 vCPUs (AMD EPYC, Intel Xeon)."]}